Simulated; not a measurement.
{"formula": "Nb3Al", "space_group": "Pm-3n", "property": "sound speeds, the Debye temperature, and rough estimates of the thermal conductivity", "method": {"name": "Christoffel's equation for sound, starting from the crystal as relaxed in r²SCAN", "program": "dft", "run_in": "r²SCAN", "by_quantity": ["Debye temperature, longitudinal speed of sound, transverse speed of sound: r²SCAN, from the elastic constants"], "in_general": "The elastic constants, from strained cells in the ground state's own method, give the speeds and the Debye temperature. Cahill's model gives the conductivity of a glass, and Slack's formula a rough one for the crystal, with no scattering calculated and the anharmonicity guessed from Poisson's ratio. In our test on 51 measured crystals, with r²SCAN's elastic constants, Slack's was typically off by a factor of 2.6, either way. The ground state's own program gives the stresses. Our own scripts fit the elastic constants to them, and apply the published formulas."}, "structure": {"cell": {"a": 5.184}, "sites": [["Nb", "6c", 0.25, 0, 0.5], ["Al", "2a", 0, 0, 0]], "relaxed_in": "r²SCAN", "starting_structure": "a calculated one from the Materials Project"}, "values": {"longitudinal_sound_speed_of_a_polycrystal_in_km/s": 5.37, "shear_sound_speed_of_a_polycrystal_in_km/s": 2.09, "Debye_mean_of_the_sound_speeds_in_km/s": 2.28, "highest_sound_speed_in_any_direction_in_km/s": 5.96, "lowest_sound_speed_in_any_direction_in_km/s": 1.57, "acoustic_impedance_of_a_polycrystal_in_MRayl": 39.1, "Debye_temperature_from_the_elastic_constants_in_K": 262, "least_lattice_thermal_conductivity_at_300_K_by_Cahill's_model_in_W/(m_K)": 0.71, "lattice_thermal_conductivity_at_300_K_by_Slack's_formula_in_W/(m_K)": null}, "notes_on_the_results": {"notes": ["Sound, from the elastic constants by the DFT code's r²SCAN: in a polycrystal 5.37 km/s lengthwise and 2.09 in shear, from a bulk modulus of 168 GPa, a shear modulus of 31.8 GPa and a density of 7.29 g/cm³. Its acoustic impedance is 39.1 MRayl.", "The three waves' speeds in km/s are 5.96, 1.57 and 1.57 along a. Over all directions they range from 1.57 to 5.96.", "Debye temperature: 262 K, from a mean speed of 2.28 km/s, which is over the single crystal's directions and weights the slowest waves most.", "Cahill's model gives 0.71 W/(m K) at 300 K for the conductivity that its lattice would have as a glass, which is roughly the least that it could have.", "In r²SCAN it is a metal, whose electrons carry and scatter heat, so Slack's estimate is left out."]}, "run_times": {"this_calculation": ["r²SCAN relaxation in a fixed cell for the elastic constants, 2 runs (8 atoms, 13×13×13 k-mesh): 4.2 min (6 steps) and 7.7 min (7 steps) on 4 vCPUs (Intel Xeon)."]}}